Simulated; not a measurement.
{"formula": "Rh6Ga5Sn", "space_group": "Cmmm", "property": "Bader charges", "method": {"name": "r²SCAN, with Bader's analysis of the density", "program": "our DFT code", "known_error": "In our tests on over 100 crystals, our DFT code's and VASP's mean charges of an element differed by 0.01 e in the median, and by about 0.3 e at most, in perchlorates, where our DFT code's match a calculation with all the electrons."}, "notes": ["A Bader charge is not an oxidation state: in a salt it's usually smaller, and in an alloy it also counts how the atoms share the space.", "Our own script averages the atoms' charges, and gives any maximum of the density on a bond between two like atoms of a non-metal or metalloid to those atoms.", "Electrons between the atoms, as in an electride, count as an atom's unless the density has a maximum there.", "The values leave out spin–orbit coupling."], "values": {"mean_charges_e": {"Rh": -0.66, "Ga": 0.64, "Sn": 0.78}, "mean_basin_volumes_Å3": {"Rh": 16.5, "Ga": 11.2, "Sn": 14.5}}, "structure": {"cell": {"a": 4.16, "b": 12.532, "c": 6.508}, "sites": [["Rh", "4k", 0, 0, 0.2375], ["Rh", "8n", 0, 0.3315, 0.2426], ["Ga", "2b", 0.5, 0, 0], ["Ga", "4i", 0, 0.1665, 0], ["Ga", "4j", 0, 0.1715, 0.5], ["Sn", "2c", 0.5, 0, 0.5]], "relaxed_in": "r²SCAN", "starting_structure": "a calculated one from the Alexandria database"}, "ground_state": {"method": "r²SCAN", "program": "our DFT code", "energy_above_hull_meV_per_atom": 57, "magnetic_order": "none"}, "run_times": {"this_property": ["Our DFT code, r²SCAN single point with Bader charges (12 atoms, 480 k-points): 46 s on 4 vCPUs (AMD EPYC)."]}}